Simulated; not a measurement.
{"material": "amorphous Hf₈₉Ta₁₁ oxide", "nominal_atomic_percent": {"Hf": 29.13, "O": 67.27, "Ta": 3.6}, "how_its_cells_were_made": "The learned potential PET-MAD-S 1.6 cooled 6 melts of about 100 atoms (starting temperature 4100 to 4400 K) at 91 to 97 K/ps, with its pressure corrected to DFT's, to 45% of their starting temperature, and then to 300 K in a few ps. VASP, in r²SCAN+rVV10 without spin, then relaxed each glass's atoms and volume at 0 K. Springs kept the hot anions from pairing. So fast a quench leaves more disorder than a real glass has, and the composition may really crystallise or unmix.", "cell": "Number 6 of 6. One cell's values scatter about the glass's.", "atoms_in_the_cell": {"Hf": 29, "O": 68, "Ta": 4}, "structure": {"method": "A learned potential's quench, last relaxed in r²SCAN+rVV10 by our DFT code.", "cubic_cell_side_angstrom": 10.824, "positions_angstrom": {"Hf": [[6.85, 6.61, 5.36], [4.41, 4.79, 4.36], [7.9, 9.46, 6.43], [1.08, 6.52, 5.41], [9.64, 3.72, 5.63], [6.81, 3.67, 8.75], [8.77, 2.43, 0.87], [8.5, 8.75, 10.13], [9.42, 8.43, 3.07], [3.58, 10.67, 1.65], [1.29, 9.41, 4.17], [0.53, 0.46, 10.19], [3.97, 5.13, 7.44], [3.7, 2.59, 9.65], [2.65, 2.79, 2.16], [2.69, 10.28, 7.05], [7.93, 5.51, 2.44], [0.4, 3.39, 8.81], [8.98, 0.77, 4.35], [0.3, 8.42, 8.32], [8.99, 5.98, 7.78], [6.8, 10.36, 1.48], [5.28, 4.47, 1.17], [10.75, 5.05, 0.96], [1.41, 8.42, 0.57], [5.48, 9.99, 4.41], [2.46, 5.76, 10.05], [5.34, 1.56, 6.7], [8.37, 0.9, 8.45]], "O": [[2.95, 1.7, 6.83], [2.27, 7.39, 3.86], [9.58, 6.62, 1.76], [10.12, 1.01, 0.78], [6.64, 5.88, 1.04], [3.99, 9.28, 8.35], [6.18, 8.62, 5.73], [9.54, 7.27, 9.26], [5.16, 10.29, 0.24], [6.84, 3.15, 1.75], [1.75, 8.64, 6.31], [10.78, 5.05, 4.78], [3.72, 1.7, 0.7], [7.35, 5.51, 8.74], [7.63, 10.7, 10.29], [6.64, 8.44, 9.41], [3.46, 9.58, 3.65], [10.61, 9.28, 10.35], [1.72, 7.68, 9.45], [8.27, 9.0, 1.37], [4.6, 3.31, 2.77], [8.25, 7.53, 6.67], [5.41, 0.68, 2.75], [3.31, 4.23, 0.35], [7.85, 2.38, 9.87], [7.98, 7.05, 3.74], [5.64, 8.94, 2.58], [10.37, 10.35, 3.69], [3.99, 5.74, 2.42], [10.01, 3.54, 10.56], [2.29, 0.96, 2.77], [10.65, 7.96, 4.65], [4.41, 10.69, 5.95], [2.87, 5.49, 5.78], [9.51, 4.0, 7.74], [3.37, 8.45, 1.25], [0.75, 3.21, 6.71], [2.6, 3.3, 4.28], [1.05, 3.79, 1.89], [2.53, 4.15, 8.6], [1.7, 2.08, 9.81], [4.91, 3.36, 7.85], [10.62, 2.07, 4.68], [6.42, 4.79, 3.73], [5.5, 3.56, 10.24], [6.62, 10.57, 7.65], [9.08, 9.64, 8.27], [4.06, 6.3, 8.95], [7.21, 2.25, 7.35], [8.13, 2.78, 4.41], [4.75, 1.01, 8.79], [5.48, 5.35, 6.17], [0.54, 8.72, 2.29], [10.23, 1.5, 8.75], [1.57, 0.19, 5.4], [5.2, 2.89, 5.1], [8.93, 0.45, 6.34], [0.57, 5.21, 9.73], [8.26, 5.18, 5.91], [8.06, 9.65, 4.31], [1.2, 10.29, 8.38], [1.54, 6.42, 0.94], [7.91, 1.01, 2.47], [6.58, 0.83, 4.97], [0.16, 6.66, 7.2], [2.07, 10.38, 0.33], [5.01, 6.94, 4.32], [9.23, 4.04, 2.06]], "Ta": [[6.38, 2.41, 3.56], [3.91, 7.61, 2.92], [5.47, 9.92, 9.18], [1.65, 2.14, 5.43]]}}, "density": {"method": "The volume that VASP's r²SCAN+rVV10 gave after the learned potential's quench.", "known_error": "It was 4% from the measured density (root mean square) in 45 oxide glasses and dense films.", "g_per_cm3": 9.15}, "thermal_conductivity": {"method": "Calculated by the harmonic theory of Allen and Feldman, in r²SCAN+rVV10 without spin, by our plane-wave PAW DFT code. That relaxed the cell's atoms again at its volume, to 0.003 eV/Å, and found its force constants by perturbation theory, at 500 eV and Γ. They were interpolated to 4×4×4 wavevectors, with the long-ranged forces of the Born charges. A mode's diffusivity sums its couplings to the others by the heat flux, and we gave that sum's delta function a Gaussian's standard deviation of 1.1 meV, which is four spacings of the lower half of the modes. The modes have Bose–Einstein statistics, and the structure is frozen at every temperature. Anharmonicity, the long free paths of sound waves, any electrons' heat and a film's interfaces are left out.", "known_error": "It usually reads low, and it failed its check on films. For about 55 bulk oxide glasses at room temperature, it gave a median 0.8 of the measured value, and 0.65 to 1.1 for eight in ten. About a quarter of those were measured as diffusivities, which we multiplied by our own heat capacities. For 19 oxide and nitride films the median was 0.8 too, but that range was 0.5 to 1.6, and it predicted the changes between one laboratory's films no better than assuming none. In–Zn and In–Ga–Zn oxides read 0.45 to 0.75, and no oxide of Hf or Zr could be checked. Other temperatures are nearly unchecked, and the cold values can be much lower still, as Si₃N₄'s was at 100 K.", "at_300_k_w_per_m_k": 0.81, "along_x_y_and_z_at_300_k_w_per_m_k": [0.843, 0.811, 0.776], "by_temperature_w_per_m_k": {"100 K": 0.395, "150 K": 0.544, "200 K": 0.66, "250 K": 0.747, "300 K": 0.81, "400 K": 0.89, "500 K": 0.936, "600 K": 0.963}}, "dielectric_response": {"method": "Perturbation theory in r²SCAN+rVV10 by our DFT code, on a shifted 2×2×2 mesh, with the ions' part from the harmonic modes at Γ. One soft mode can dominate that part in a cell.", "known_error": "These weren't themselves checked against measurements. In 356 oxide cells both constants were a median 2% above those of a method in VASP, whose static constant erred by about 25% against measured oxides. That one was 1.6 to 1.8 times too high for five of nine films with much La or Zr, and only 0.4 to 0.6 of the four highest measured constants, those of Nb₂O₅, SrTa₂O₆, LaLuO₃ and a bismuth borate.", "electronic_dielectric_constant": 4.34, "static_dielectric_constant": 17.8, "mean_born_charges_e": {"Hf": 4.96, "O": -2.46, "Ta": 5.81}}, "run_times": ["r²SCAN+rVV10 relaxation, perturbation theory with a field and Allen–Feldman sums in our DFT code (101 atoms): 882 s on 16 vCPUs (AMD EPYC)."]}